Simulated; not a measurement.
{"formula": "KNa(O2)3", "space_group": "P-1", "property": "band gap", "method": {"name": "HSE06, without phonons or spin–orbit coupling", "program": "dft", "known_error": "We have no test on such magnets, and in our tests on 44 magnetic insulators of 3d metals HSE06 missed the measured gap by 0.7 eV on average."}, "notes": ["Whether the gap is direct is judged in the zone of the magnetic cell, which is twice as large as the crystal's primitive cell and folds its bands.", "The remaining notes are on the crystal's structure and ground state.", "r²SCAN can choose the wrong magnetic order, or give one to a crystal that really has none."], "caution": "The crystal's structure or ground state is in some doubt; see the notes after the results.", "values": {"band_gap_eV": 1.38, "gap_type": "indirect", "least_direct_gap_eV": 1.42, "sizes_of_the_largest_moments_within_atomic_spheres_μB": {"O": 0.47}}, "structure": {"cell": {"a": 4.288, "b": 4.648, "c": 6.133, "alpha": 86.48, "beta": 84.87, "gamma": 71.22}, "sites": [["K", "1a", 0, 0, 0], ["Na", "1h", 0.5, 0.5, 0.5], ["O", "2i", 0.1572, 0.1803, 0.592], ["O", "2i", 0.1774, 0.1824, 0.3838], ["O", "2i", 0.446, 0.4525, 0.9162]], "relaxed_in": "r²SCAN", "starting_structure": "a calculated one from the Alexandria database"}, "ground_state": {"method": "r²SCAN", "program": "dft", "energy_above_hull_meV_per_atom": 19, "band_gap_eV": 0.21, "magnetic_order": "antiferromagnetic"}, "notes_on_the_results": {"notes": ["The remaining notes are on the crystal's structure and ground state.", "Started from a learned potential's guess instead, DFT relaxes the crystal into another form, with space group P-1 and 14.22 Å³ per atom, which is 18 meV per atom lower.", "Another structure of this formula, one from Alexandria in space group P-1 too, with much the same sites, lies 18 meV per atom below the crystal."]}, "run_times": {"this_property": ["HSE06 single point with band energies, 2 runs (16 atoms, 36 k-points, spin-polarised): 20 s (bands at 7 k-points) and 50 s (bands at 9 k-points) on 16 vCPUs."]}}